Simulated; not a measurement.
{"formula": "FeNpI6", "space_group": "P-31m", "property": "refractive index and optical absorption", "method": {"name": "r²SCAN+U+rVV10 by independent particles, moved to HSE06's gap, without excitons, local fields, phonons or spin–orbit coupling", "program": "dft", "known_error": "We have no test on magnets, and in our tests on 54 other crystals with direct gaps over 1.2 eV, it missed the refractive index measured below the gap by 3% on average."}, "notes": ["Spin–orbit coupling, which is left out, splits a partly filled f shell, and may change the gap and this spectrum markedly.", "The onsets share the error of HSE06's gap. We have no test on such magnets, and in our tests on four magnetic dioxides of actinides HSE06 missed the measured gap by 0.3 eV on average.", "The remaining notes are on the crystal's structure and ground state.", "A partly filled 5f shell has several states in r²SCAN, and a calculation can end in one that is up to 0.1 eV per atom above the lowest, with another gap and another ranking of the magnetic orders.", "The ground state's moments on neptunium are the spins alone, without the orbital moments that spin–orbit coupling brings. The real moments on neptunium, and their order, may be quite different, or they may vanish.", "r²SCAN puts the filled 5f levels of neptunium too high and the empty ones too low, so the real gap may be much wider than r²SCAN's, as it was by 1.5 to 2 eV in our tests of three dioxides.", "r²SCAN+U+rVV10 can choose the wrong magnetic order, or give one to a crystal that really has none."], "caution": "Some of these results are doubtful; see the notes after them.", "values": {"refractive_index_at_long_wavelengths": 2.25, "electronic_permittivity": 5.04, "refractive_index_at_589_nm": 2.48, "refractive_index_at_589_nm_by_polarisation": {"across c": 2.42, "along c": 2.6}, "birefringence_at_long_wavelengths": 0.132, "birefringence_at_589_nm": 0.189, "abbe_number": null, "onset_of_direct_absorption_at_1_per_μm_eV": 1.95, "onset_above_band_gap_eV": 0.14, "onset_of_direct_absorption_at_10_per_μm_eV": 2.74, "direct_absorption_at_589_nm_per_μm": 3.5, "efficiency_of_an_ideal_solar_cell_0.5_μm_thick_by_direct_absorption_percent": 21.8}, "structure": {"cell": {"a": 7.249, "c": 6.972}, "sites": [["Fe", "1a", 0, 0, 0], ["Np", "1b", 0, 0, 0.5], ["I", "6k", 0.3249, 0, 0.2329]], "relaxed_in": "r²SCAN+U+rVV10 (U = 2.5 eV on Fe)", "starting_structure": "a calculated one from the Alexandria database"}, "ground_state": {"method": "r²SCAN+U+rVV10", "program": "dft", "energy_above_hull_meV_per_atom": null, "magnetic_order": "ferrimagnetic"}, "notes_on_the_results": {"notes": ["Every transition is moved up by 0.78 eV, which makes the least direct gap 1.83 eV, as in HSE06. That is also its band gap, to within 0.02 eV.", "The transition across r²SCAN+U+rVV10's least direct gap is forbidden or nearly so: its Kane energy 2|p|²/m is under 0.01 eV. The first transition at that point whose mean Kane energy is 1 eV or more lies 1.72 eV higher.", "The polarisations' onsets lie close together: their spread, from where one reaches 1 per μm to where all do, is 0.05 eV.", "Up to 9 eV, the mean ε₂, smoothed by 0.1 eV, has peaks of 4.4 at 5.8 eV and 6.7 at 8.1 eV.", "Light of 589 nm lies above the direct gap, so the index there is the real part of a complex one, which we haven't tested and which can change fast with the wavelength. The mean index rises by 0.1016 from 656 to 486 nm, for an Abbe number of 14.5, which doesn't count, since the crystal absorbs at or near those wavelengths.", "The mean indices, the absorption, its onsets and the efficiency are from n and k averaged over the three principal polarisations, whose permittivities are the eigenvalues of the complex tensor. The electronic permittivity is the mean of those eigenvalues in the static limit, and so needn't be the mean index squared. At 589 nm the three polarisations have indices of 2.42, 2.42 and 2.60, and coefficients 4πk/λ of 3.9, 3.8 and 2.9 per μm. Where the polarisations differ much, a real film or powder can be far from their mean, depending on its grains' size and orientation.", "Sunlight (AM1.5G) offers 19.3 mA/cm² above the band gap of 1.81 eV, of which a film 500 nm thick on a mirror, with no reflection at its front, absorbs 15.7. With only the radiative loss of a perfect absorber with that gap, a film's efficiency would be 21.8%.", "A first run for the transitions at the least direct gap, which isn't listed, settled in another electronic state. It was repeated from the ground state's saved density, and its time includes finding that density again. That density is from an SCF without the optical output, with a smearing of 0.05 eV, starting moments of up to 3.66 μB (the ground state's reach 3.66) and the setting mixing: {negative_modes: turned}. The listed iterations are the optical run's alone. In a magnet one shift for all transitions is crude, and those within an ion's own shell, which colour many such crystals, are missing. Local fields would lower the index and the absorption most for light polarised perpendicular to its chains. With Np, spin–orbit coupling could lower the edge by anything from almost nothing to about 1.2 eV, and no value from this spectrum is corrected for that. If p, d or f levels of Np and I form a band edge, spin–orbit coupling mixes them, which can brighten a weak or forbidden transition, though not one that parity forbids. r²SCAN+U+rVV10 misplaces the f levels of Np, so the transitions from or to them are unreliable.", "The remaining notes are on the crystal's structure and ground state.", "Relaxing the crystal in its magnetic order failed or led to another order, so its structure is not its own minimum."]}, "run_times": {"this_property": ["HSE06 single point with band energies (32 atoms, 4 k-points, bands at 3 k-points, spin-polarised): 34 min on 32 vCPUs (Intel Xeon).", "PBEsol+U single point, with its SCF unconverged, 2 runs (32 atoms, 4 k-points, spin-polarised): 9.8 to 20 min each on 4 vCPUs (Intel Xeon).", "PBEsol+U single point (32 atoms, 4 k-points, spin-polarised): 5.7 min on 16 vCPUs (AMD EPYC).", "PBEsol+U single point, 5 runs (32 atoms, 4 k-points, spin-polarised): 3.4 to 8.6 min each on 4 vCPUs (Intel Xeon), summing to 23 min.", "PBEsol+U search for the lowest filling of the orbitals (32 atoms, 4 k-points, spin-polarised, light settings): 16 min on 16 vCPUs (AMD EPYC).", "HSE06 single point with band energies, with its SCF unconverged, 2 runs (32 atoms, 4 k-points, bands at 3 k-points, spin-polarised): 9.2 to 23 min each on 32 vCPUs (Intel Xeon).", "r²SCAN+U+rVV10 single point with independent-particle optics (32 atoms, 36 k-points, 279 empty bands, k·p interpolation between the k-points, spin-polarised): 96 min on 32 vCPUs (Intel Xeon).", "r²SCAN+U+rVV10 single point with independent-particle optics (32 atoms, 36 k-points, 1 k-point for the optics, 124 empty bands, spin-polarised): 23 min on 16 vCPUs (Intel Xeon).", "Together these used 102 vCPU-hours."]}}